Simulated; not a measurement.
{"material": "amorphous Ge₃₆Sb₂₆Se₃₈", "family": "selector and phase-change alloys", "design": {"base": "Se", "second": "Ge", "second_percent": 36, "third": "Sb", "third_percent": 26, "fourth": null, "fourth_percent": 0}, "nominal_atomic_percent": {"Ge": 36.0, "Sb": 26.0, "Se": 38.0}, "method": "One cell of this glass, which learned potentials quenched from the melt and DFT then relaxed. One cell's values scatter about the glass's. The melts were cooled under a load, which was chosen to bring six trial glasses near their measured densities. So fast a quench leaves more disorder than a real glass has, and the composition may really crystallise or unmix. VASP then calculated the cells in r²SCAN+rVV10 at one k-point, without spin. A cell counts as relaxed if no force is over 0.15 eV/Å. A learned potential proposes how the ions follow a strain or a field, and directions in which it slides are pinned. That can leave one cell's modulus a fifth too high. The moduli are Voigt's averages, an upper bound. Neighbours are counted within 0.4 Å of the sum of their covalent radii but not across four-membered rings, and their means are over the atoms. The mean bond length averages each kind of bond's median. The formation energy is from the elements' crystals and molecules, whose runs had their own cutoff and k-meshes, with no correction. The electrons' responses are plain r²SCAN's. The spectrum is of independent electrons on a finer mesh, with the empty bands raised by HSE06's shift. Tauc's line is fitted where α is 100,000 to 400,000 per cm. The index is at 1550 nm, from that spectrum alone. The index leaves out the defects' absorption, below the Tauc gap or under 0.25 eV in r²SCAN. A nearly gapless cell's index can be a fifth from the others'.", "check_against_measurements": {"summary": "Against measurements on chalcogenide films and glasses, this method's mean error, and its root-mean-square error in a change, were: density 3% low and 4% (32 cases, and 1 with no value); Young's modulus 14% low and 20% (32 cases); index 7% high and 11% (18 cases); dielectric constant κ 4% high and 24% (8 cases, and 2 with no value); Tauc gap 22% low and 29% (27 cases). Over amorphous materials of all sorts, they were 1% high and 2% for 50 bond lengths, and 1% high and 13% for 53 coordination numbers. Between like materials the Tauc gap did no better than predicting no change. There were too few cases to judge dielectric constant κ. No formation energy or thermal conductivity was compared.", "properties": {"density": {"bar": "met", "least_change_taken_as_resolved": "10%"}, "Young's modulus": {"bar": "missed, with an error in a change of 20%, against a bar of 13% and 44% for predicting no change", "least_change_taken_as_resolved": "22%"}, "refractive index": {"bar": "missed, with an error in a change of 11%, against a bar of 3.5% and 22% for predicting no change", "least_change_taken_as_resolved": "13%"}, "mean bond length": {"bar": "missed, with an error in a change of 2.7% among films, against a bar of 2% and 22% for predicting no change", "least_change_taken_as_resolved": "4%"}, "mean coordination number": {"bar": "missed, with an error in a change of 13% (15% among films), against a bar of 10% and 69% for predicting no change", "least_change_taken_as_resolved": "17%"}}, "failed": {"Tauc gap, between like materials": "an error in a change of 29%, against a bar of 9% and 24% for predicting no change"}}, "atoms_in_the_cell": {"Ge": 36, "Sb": 26, "Se": 38}, "density_g_per_cm3": 5.255, "youngs_modulus_gpa": 35.082, "mean_coordination": 3.02, "mean_bond_length_angstrom": 2.587, "formation_energy_ev_per_atom": -0.054, "static_dielectric_constant": 24.643, "refractive_index": 4.301, "tauc_gap_ev": 0.609, "bulk_modulus_gpa": 26.018, "shear_modulus_gpa": 13.755, "electronic_dielectric_constant": 16.997, "hse06_gap_between_levels_at_gamma_ev": 0.583, "failures": [], "structure_from_the_learned_potential": {"cubic_cell_side_angstrom": 14.108, "positions_angstrom": {"Ge": [[3.456, 6.843, 6.512], [8.955, 7.777, 4.943], [3.996, 11.91, 0.58], [0.566, 6.97, 4.107], [0.108, 8.646, 0.366], [8.568, 2.779, 10.118], [12.141, 9.108, 10.074], [12.322, 1.629, 9.009], [11.529, 6.268, 13.799], [11.697, 0.618, 3.66], [10.572, 12.447, 8.976], [12.79, 11.561, 9.761], [5.158, 4.156, 9.197], [12.647, 4.135, 3.092], [1.766, 0.959, 1.29], [4.221, 1.853, 9.182], [2.116, 9.949, 5.618], [9.458, 4.282, 8.321], [2.15, 8.889, 1.849], [10.665, 11.093, 4.606], [10.598, 12.79, 0.989], [1.053, 1.738, 5.035], [6.773, 11.897, 3.386], [1.028, 12.662, 9.518], [12.91, 4.985, 10.163], [6.258, 5.05, 7.11], [5.351, 0.312, 3.288], [3.541, 12.416, 7.917], [10.401, 10.089, 13.379], [1.814, 1.691, 10.184], [8.14, 12.223, 1.201], [0.157, 3.252, 11.392], [13.88, 6.633, 13.138], [7.449, 0.626, 9.375], [13.934, 12.498, 0.019], [5.181, 14.071, 0.805]], "Sb": [[4.739, 4.26, 1.351], [6.061, 8.166, 11.586], [5.738, 7.021, 1.727], [12.118, 4.022, 7.77], [0.013, 7.325, 10.603], [8.929, 6.841, 9.072], [7.309, 10.378, 8.737], [11.141, 8.175, 7.75], [7.974, 6.346, 14.076], [9.307, 5.356, 2.39], [6.91, 0.3, 6.734], [2.853, 5.406, 9.764], [0.491, 9.198, 7.592], [12.485, 1.238, 11.651], [6.152, 2.903, 3.527], [11.695, 8.981, 1.33], [3.88, 7.902, 13.398], [3.598, 5.171, 12.52], [4.324, 7.711, 9.042], [7.117, 3.535, 13.936], [3.145, 10.638, 12.355], [9.737, 10.631, 7.221], [2.676, 10.072, 9.255], [1.092, 4.372, 13.654], [7.123, 7.724, 7.033], [10.065, 2.697, 12.359]], "Se": [[4.406, 4.809, 5.644], [11.787, 4.05, 0.83], [4.479, 1.164, 6.857], [0.755, 3.437, 3.183], [13.306, 11.444, 7.345], [3.725, 1.487, 13.874], [2.069, 6.453, 2.388], [4.026, 8.647, 5.043], [10.787, 0.363, 7.706], [0.225, 10.399, 12.828], [3.063, 1.361, 3.408], [5.655, 10.711, 11.376], [11.232, 2.82, 4.518], [5.122, 10.503, 2.186], [8.627, 9.917, 3.684], [1.129, 6.19, 6.262], [8.119, 10.179, 14.013], [6.804, 4.235, 10.958], [13.763, 13.875, 4.328], [10.172, 8.829, 11.413], [11.512, 0.835, 1.248], [5.992, 11.806, 7.019], [8.556, 12.799, 10.31], [12.424, 11.494, 1.997], [8.065, 3.585, 6.437], [0.484, 9.404, 3.834], [10.857, 5.125, 11.611], [1.903, 12.458, 1.665], [5.402, 0.359, 10.588], [11.088, 12.31, 12.786], [7.325, 6.205, 3.883], [12.371, 6.39, 3.855], [8.427, 2.839, 2.145], [2.676, 12.214, 5.597], [1.854, 13.796, 11.557], [0.464, 0.79, 8.327], [9.791, 13.428, 4.332], [7.324, 13.993, 13.846]]}}, "structure_relaxed_by_dft": {"cubic_cell_side_angstrom": 14.052, "positions_angstrom": {"Ge": [[3.511, 6.714, 6.383], [8.985, 7.734, 5.067], [3.974, 11.889, 0.535], [0.489, 6.915, 4.132], [0.11, 8.657, 0.424], [8.496, 2.814, 9.992], [11.986, 9.033, 10.115], [12.288, 1.589, 8.89], [11.527, 6.021, 13.965], [11.543, 0.565, 3.665], [10.55, 12.448, 9.022], [12.745, 11.465, 9.765], [5.094, 4.118, 9.014], [12.642, 3.999, 3.227], [1.788, 1.147, 1.177], [4.195, 1.825, 9.218], [2.132, 9.881, 5.613], [9.434, 4.22, 8.186], [2.147, 8.817, 1.935], [10.612, 11.03, 4.682], [10.452, 12.675, 1.056], [1.211, 1.36, 5.058], [6.613, 12.18, 3.496], [1.038, 12.54, 9.515], [12.794, 4.926, 10.224], [6.256, 4.927, 6.9], [5.42, 0.423, 2.899], [3.588, 12.419, 7.776], [10.228, 9.955, 13.404], [1.777, 1.689, 10.138], [7.996, 12.236, 1.286], [0.123, 3.186, 11.409], [13.823, 6.596, 13.17], [7.462, 0.625, 9.351], [13.803, 12.523, 0.012], [5.159, 0.03, 0.489]], "Sb": [[4.757, 4.327, 1.3], [6.063, 8.277, 11.452], [5.734, 7.047, 1.829], [12.117, 4.045, 7.789], [13.972, 7.28, 10.618], [8.867, 6.738, 9.057], [7.169, 10.316, 8.591], [11.088, 8.137, 7.737], [7.874, 6.426, 13.988], [9.364, 5.403, 2.211], [6.901, 0.292, 6.696], [2.816, 5.433, 9.636], [0.585, 9.109, 7.636], [12.415, 1.148, 11.519], [6.168, 2.97, 3.408], [11.64, 8.922, 1.403], [3.897, 7.998, 13.291], [3.581, 5.245, 12.353], [4.423, 7.678, 8.892], [7.108, 3.568, 13.765], [3.168, 10.72, 12.267], [9.678, 10.615, 7.282], [2.857, 10.065, 9.167], [1.166, 4.334, 13.649], [7.028, 7.708, 7.083], [9.963, 2.589, 12.269]], "Se": [[4.362, 4.628, 5.416], [12.242, 3.819, 0.851], [4.468, 1.133, 6.86], [0.8, 3.424, 3.664], [13.289, 11.355, 7.336], [3.645, 1.573, 13.576], [1.94, 6.336, 2.383], [4.012, 8.59, 4.9], [10.817, 0.286, 7.551], [0.218, 10.401, 12.818], [3.192, 1.404, 3.271], [5.73, 10.834, 11.498], [11.041, 2.755, 4.5], [4.974, 10.718, 2.382], [8.613, 9.783, 3.823], [1.12, 6.219, 6.3], [7.993, 10.048, 0.17], [6.754, 4.372, 10.759], [13.604, 13.7, 4.318], [9.943, 8.786, 11.371], [11.341, 0.781, 1.261], [5.929, 11.744, 6.757], [8.794, 13.072, 10.554], [12.328, 11.399, 2.047], [8.094, 3.332, 6.349], [0.416, 9.35, 3.868], [10.763, 5.07, 11.703], [1.859, 12.608, 1.544], [5.435, 0.338, 10.592], [10.95, 12.148, 12.813], [7.432, 6.18, 3.847], [12.241, 6.265, 3.897], [8.464, 2.884, 1.988], [2.606, 12.184, 5.506], [1.685, 13.785, 11.555], [0.499, 0.728, 8.24], [9.628, 13.331, 4.308], [7.385, 13.946, 13.65]]}}, "run_times": ["melt and quench on a learned NEP in LAMMPS, and an anneal on PET-MAD-S 1.6, 6 runs (100 atoms): 999 to 1,481 s each on 4 vCPUs (AMD EPYC).", "r²SCAN+rVV10 relaxation in VASP, 6 runs (100 atoms): 402 to 1,493 s each on 16 vCPUs (AMD EPYC, Intel Xeon).", "r²SCAN response to a field in VASP, 3 runs (100 atoms): 2,240 to 4,329 s each on 16 vCPUs (AMD EPYC).", "r²SCAN+rVV10 force constants in VASP, 3 runs (100 atoms): 378 to 564 s each on 16 vCPUs (AMD EPYC, Intel Xeon).", "r²SCAN+rVV10 elastic constants in VASP, 6 runs (100 atoms): 671 to 1,314 s each on 16 vCPUs (AMD EPYC, Intel Xeon).", "HSE06 levels in VASP, 4 runs (100 atoms): 134 to 276 s each on 16 vCPUs (AMD EPYC, Intel Xeon).", "r²SCAN optical spectrum in VASP, 4 runs (100 atoms): 504 to 583 s each on 16 vCPUs (AMD EPYC).", "r²SCAN response to a field in VASP, with no result: 3,457 s on 16 vCPUs (Intel Xeon)."]}